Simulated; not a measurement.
{"formula": "Nb4SnB2P", "space_group": "P-6m2", "property": "orbital make-up of the electronic states", "method": {"name": "r²SCAN, with Löwdin's projections of the states", "program": "our DFT code", "known_error": "In our tests on 61 crystals, our DFT code and VASP agreed within 0.05 eV on a centre and 1 point on a share nine times in ten, but another choice of orbitals often changes a share by 10 to 60% of itself, and typically moves a centre by 0.1 eV, or by 0.3 for an early metal's d and 0.7 for a metal's p."}, "notes": ["Our DFT code projects the states on free atoms' orbitals, made orthogonal by Löwdin's method, and our own script averages over energy, so counts and shares are approximate.", "A shell's centre is the mean energy of the middle 80% of its filled states, over all its element's atoms, and its marks are the means around their 10% and 90% points. Its count includes its share of the bonds, so a formally empty shell has one too.", "Energies are from the Fermi level, and states are counted down to −17 eV. A shell may have gaps between its marks, so its centre is a mean and needn't be a level. Weight in a distant band can pull a mark far out, and the centre too.", "Densities of states are of both spins, and are converged to about 5%, except beside narrow peaks and in dips. Those at the Fermi level are averaged over about 0.1 eV, so beside a steep edge they take in its tail.", "The rest of the states lies in shells that aren't named, such as most elements' outer s, or in no orbital, as between the atoms. Most metals' empty p shells aren't projected on, so their neighbours' counts and shares take in part of that weight.", "These states are calculated without spin–orbit coupling, which would split Sn 5p.", "The remaining notes are on the crystal's structure and ground state.", "r²SCAN puts grey tin, the reference for Sn, about 0.1 eV per atom too far below white tin, the metal (against the real difference in Mehl et al., arXiv:2010.07168). So a metal's formation energy can be about 0.1 eV too high for each Sn atom, as our fit to measured intermetallics also finds, with a wide scatter. That changes its energy above the hull only where elemental Sn is a competing phase."], "structure": {"cell": {"a": 3.326, "c": 12.785}, "sites": [["Nb", "2g", 0, 0, 0.368], ["Nb", "2h", "1/3", "2/3", 0.1767], ["Sn", "1a", 0, 0, 0], ["B", "2i", "2/3", "1/3", 0.2693], ["P", "1d", "1/3", "2/3", 0.5]], "relaxed_in": "r²SCAN", "starting_structure": "a calculated one from the Open Quantum Materials Database"}, "values": {"filled_shells": {"Nb 4d": {"electrons_per_atom": 4.2, "centre_eV": -2.98, "lower_mark_eV": -6.7, "upper_mark_eV": -0.8}, "Sn 5s": {"electrons_per_atom": 1.4, "centre_eV": -7.91, "lower_mark_eV": -10.4, "upper_mark_eV": -4.1}, "Sn 5p": {"electrons_per_atom": 2.6, "centre_eV": -3.39, "lower_mark_eV": null, "upper_mark_eV": -1.6}, "B 2p": {"electrons_per_atom": 2.4, "centre_eV": -3.08, "lower_mark_eV": -4.9, "upper_mark_eV": -1.9}, "P 3p": {"electrons_per_atom": 3.5, "centre_eV": -3.91, "lower_mark_eV": -5.9, "upper_mark_eV": -1.7}}, "states_at_the_fermi_level_per_eV_per_atom": 0.37, "mean_states_per_eV_per_atom_in_ranges_from_the_fermi_level": {"−1.5 to 0 eV": 0.36, "−0.3 to 0 eV": 0.38, "0 to 0.3 eV": 0.36, "0 to 1.5 eV": 0.47}, "shares_at_the_fermi_level_percent": {"Nb 4d": 83, "Sn 5p": 8, "B 2p": 4, "P 3p": 2, "Sn 5s": 1, "the rest": 3}, "states_at_the_fermi_level_per_eV_per_atom_of_its_element": {"Nb 4d": 0.62, "Sn 5s": 0.024, "Sn 5p": 0.23, "B 2p": 0.059, "P 3p": 0.055}}, "ground_state": {"method": "r²SCAN", "program": "our DFT code", "energy_above_hull_meV_per_atom": 59, "magnetic_order": "none"}, "notes_on_the_results": {"notes": ["Part of Sn 5p lies far down, among the s bands, which pull its lower mark down to −7.5 eV, so that isn't given as a value.", "Within 1.5 eV of the Fermi level the density of states, per eV and atom and averaged over about 0.1 eV, is highest (0.68) at the upper end of that range. Within 1.5 eV of the Fermi level it is lowest (0.12) at −0.55 eV."]}, "run_times": {"this_property": ["Our DFT code, r²SCAN single point with density of states (8 atoms, 432 k-points, 3,174-point k-mesh for the density of states): 65 s on 4 vCPUs (AMD EPYC)."]}}